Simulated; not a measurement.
{"property": "core-level binding energies and their shifts (XPS)", "surface": "bare monoclinic ZrO₂(-111)", "species": "Mo(CO)6 (hexacarbonylmolybdenum), adsorbed whole. 3 of its O are each bonded to 1 Zr of the surface; 1 of its C is bonded to 1 O of the surface.", "structure_from": "r²SCAN+rVV10 in our DFT code relaxed it, after a search with a learned potential. It's the lowest structure found in which the adsorbate stays whole, and its reactions, which may lead lower, weren't searched for. In that functional it lies at -1.41 eV from the clean slab and the free adsorbate.", "series": ["Core levels after adsorption of the metal carbonyls on bare monoclinic ZrO₂(-111), changing the metal", "Core levels after adsorption of compounds of Mo on bare monoclinic ZrO₂(-111), changing the ligands", "Core levels after adsorption of Mo(CO)6 on bare oxides, changing the oxide", "Core levels after adsorption of Mo(CO)6 on monoclinic ZrO₂(-111), changing how the surface is ended"], "slab": "The slab was cut from the bulk crystal, with 3 trilayers, of which the lowest is held. Its back is bare and relaxed. Here its cell has 78 O, 36 Zr, Mo and 6 C in all, on 1.33 nm², which makes 0.75 of the added species per nm².", "definition": "A binding energy is the energy that takes one electron out of that atom's core shell, with the other electrons relaxed and the nuclei held, as in the main line of an X-ray photoelectron spectrum (XPS). It counts from the clean face's vacuum level, with the substrate's own lines held where they are on the clean face, as spectra are aligned in practice. A measured spectrum counts from the sample's Fermi level, and so lies several eV lower, so it's the distances between the lines here, the substrate's included, that compare with one. A shift is this line less the other, so that a positive one is a higher binding energy. Its initial-state part is the change in the depth of the shell's Kohn–Sham level without a hole, and its final-state part is the rest, which is negative where the hole is better screened. Satellites, multiplets and vibrations are left out.", "method": "Plane-wave PAW DFT in VASP 6.6.1, in r²SCAN, HSE06 and PBEsol, all on that one structure, with a cutoff of 450 eV, real-space projectors, Gaussian smearing of 0.05 eV, the Γ point, and the Coulomb kernel cut off across the vacuum. The PAW files are O, Zr_sv, Mo_sv and C. Each energy is the difference of two self-consistent total energies, with and without the hole (ΔSCF). The hole is spherical and has no spin, and the rest of the core is frozen. The runs have no spin. The electron leaves the slab. Our own classical correction turns the thin slab, with a hole in every cell, into a thick solid with one hole. It treats the hole as a charge in a layered dielectric (after Komsa and Pasquarello, Phys. Rev. Lett. 110, 095505, 2013), whose permittivity is the slab's own answer to a field in r²SCAN. With a hole the bands' fillings are held, with few or no empty bands, so VASP's warnings of too few bands and of their order are expected. The energy is minimised until a step gains under 3 meV, or for at most 16 steps (twice, if those still gain over 30), in PBEsol from the ground state's orbitals, and then in each other functional from the last one's. That aims at the state which grows out of the ground state, though where the hole pulls an empty level down, electrons can drift into it. Charges are Bader's, from critic2, and count the hole's own. They're only a rough guide to a shift, since a hole makes its atom's basin swell, and the border between two atoms of one element moves easily. So a species' gain of Bader electrons overstates what the hole draws from the slab, most of all where its atom is bonded to the surface. A bond here is a distance within about 0.4 Å of the sum of two covalent radii.", "scale": "", "known_errors": "Our lab check was on OH, water and small molecules on oxides, half of them on TiO₂. r²SCAN missed 14 measured shifts between two lines of one element in one sample by 0.30 eV on average, or 11% of their mean size (HSE06 by 0.31 eV and PBEsol by 0.29 eV), and by 1.1 at most, and had the right sign in 14 of the 14 of 0.2 eV or more. It missed 4 distances between lines of unlike elements by 0.34 eV on average, or 0.16% (HSE06 by 0.26 eV and PBEsol by 0.53 eV), and by 0.5 at most. That met our own marks. It had no case like this one, with such a species on this sort of substrate, so these values' errors may be larger. A transition metal's own line in a compound is less sure: r²SCAN missed 6 measured shifts of Ti, Cr, Fe and Co between gases by 0.45 eV on average, or 18% (HSE06 by 0.30 eV). The scale of Mo and Zr is set in a metallic crystal, and carries over to other materials less well. On such scales r²SCAN's binding energies of gases were off from measurements by -0.1 to +0.1 eV for Sn, -1.2 to -0.3 eV for Ti, -1.1 to -0.3 eV for Cr, +0.3 to +0.4 eV for Fe and +0.2 to +0.9 eV for Co (at most 0.3%), and no other element was tested. A distance between such a line and another element's has that error too, and shifts between like compounds should be surer. On the molecules by which we chose the PAW files, r²SCAN's shifts differed on average from those of all-electron PySCF, whose whole core relaxes, by 0.17 eV for Mo (3%; 4 molecules; 0.04 eV in the final-state part alone), 0.03 eV for O (2%; 8 molecules; 0.05 eV in the final-state part alone), 0.05 eV for C (1%; 10 molecules; 0.03 eV in the final-state part alone) and 0.05 eV for Zr (2%; 4 molecules; 0.05 eV in the final-state part alone). In tests on a few insulators and semiconductors, a line moved by 0.03 eV on average and 0.16 at most with the holes twice as far apart, at the same coverage (21 holes, in PBEsol); by 0.03 eV on average and 0.10 at most with a thicker slab (9 holes, in PBEsol); by 0.01 eV on average and 0.08 at most with a finer k-mesh (15 holes, in PBEsol); by 0.03 eV on average and 0.13 at most with a cutoff of 600 eV and exact projectors (9 holes, in r²SCAN). Between our thin slabs of one compound, the distance of the substrate's own lines from each other varies by up to about 0.4 eV (0.7 in SrTiO₃). No shift of a surface species from a free molecule was checked against measurements, and such a one also has the error of the face's vacuum level. The lines are for this coverage, and include the field of the species in the other cells. In three PBEsol tests outside metals, a quarter of the coverage moved a line by 0.14 to 0.37 eV, or 14 to 27% of the species' change to the vacuum level. A line also depends on its structure: bonds 0.02 Å shorter moved one molecule's Hf 4f by 0.22 eV.", "substrate": {"about": "Its own lines are of a hole on one atom near the clean slab's middle, which is only 4 Å under its outermost atoms, moved by their initial-state shifts to the mean of that element's atoms there.", "binding_energy_eV": {"Zr 3d5/2": {"r²SCAN": 186.73, "HSE06": 186.76, "PBEsol": 186.43}, "O 1s": {"r²SCAN": 535.15, "HSE06": 535.18, "PBEsol": 535.34}}, "standard_deviation_of_those_atoms'_levels_in_r²SCAN_eV": {"Zr": 0.09, "O": 0.29}, "electronic_permittivity_in_the_slab's_middle_in_r²SCAN": 4.9, "change_of_the_vacuum_level_from_the_clean_face's_in_r²SCAN_eV": 0.56}, "lines": [{"line": "Mo 3d5/2", "atom": "Mo1", "which_is": "Mo in Mo(CO)6, bonded to 6 C", "atoms_like_it_with_itself": 1, "bond_lengths_ang": {"C": [1.97, 1.98, 2.05, 2.06, 2.11, 2.22]}, "height_over_the_clean_face's_outermost_heavy_atom_ang": 2.8, "binding_energy_eV": {"r²SCAN": 233.12, "HSE06": 233.21, "PBEsol": 233.01}, "shifts": [{"from": "free Mo(CO)6's Mo bonded to 6 C", "eV": {"r²SCAN": -1.73, "HSE06": -1.64, "PBEsol": -1.78}, "initial-state_part_in_r²SCAN_eV": -0.63, "final-state_part_in_r²SCAN_eV": -1.1}], "in_r²SCAN": {"bader_charge_without_and_with_the_hole_e": [1.42, 1.11], "species'_gain_of_bader_electrons_with_the_hole": 0.16, "correction_for_the_hole's_images_already_included_eV": 2.8}}, {"line": "O 1s", "atom": "O2", "which_is": "O in Mo(CO)6, bonded to C, and to Zr of the surface", "atoms_like_it_with_itself": 1, "bond_lengths_ang": {"C": [1.27], "surface Zr": [2.2]}, "height_over_the_clean_face's_outermost_heavy_atom_ang": 1.3, "binding_energy_eV": {"r²SCAN": 536.19, "HSE06": 536.19, "PBEsol": 536.29}, "shifts": [{"from": "the substrate's own line", "eV": {"r²SCAN": 1.04, "HSE06": 1.01, "PBEsol": 0.95}, "initial-state_part_in_r²SCAN_eV": 0.35, "final-state_part_in_r²SCAN_eV": 0.69}, {"from": "free Mo(CO)6's O bonded to C", "eV": {"r²SCAN": -3.6, "HSE06": -3.61, "PBEsol": -3.51}, "initial-state_part_in_r²SCAN_eV": -2.4, "final-state_part_in_r²SCAN_eV": -1.2}], "in_r²SCAN": {"bader_charge_without_and_with_the_hole_e": [-1.23, -0.74], "species'_gain_of_bader_electrons_with_the_hole": 0.27, "correction_for_the_hole's_images_already_included_eV": 2.61}}, {"line": "O 1s", "atom": "O3", "which_is": "O in Mo(CO)6, bonded to C, and to Zr of the surface", "atoms_like_it_with_itself": 2, "bond_lengths_ang": {"C": [1.17], "surface Zr": [2.44]}, "height_over_the_clean_face's_outermost_heavy_atom_ang": 1.4, "binding_energy_eV": {"r²SCAN": 537.97, "HSE06": 537.96, "PBEsol": 537.97}, "shifts": [{"from": "the substrate's own line", "eV": {"r²SCAN": 2.82, "HSE06": 2.78, "PBEsol": 2.63}, "initial-state_part_in_r²SCAN_eV": 2.15, "final-state_part_in_r²SCAN_eV": 0.67}, {"from": "free Mo(CO)6's O bonded to C", "eV": {"r²SCAN": -1.82, "HSE06": -1.84, "PBEsol": -1.82}, "initial-state_part_in_r²SCAN_eV": -0.59, "final-state_part_in_r²SCAN_eV": -1.23}], "in_r²SCAN": {"bader_charge_without_and_with_the_hole_e": [-1.23, -0.76], "species'_gain_of_bader_electrons_with_the_hole": 0.16, "range_of_the_like_atoms'_initial-state_shifts_from_this_one_eV": [0.0, 0.15], "correction_for_the_hole's_images_already_included_eV": 2.75}}, {"line": "C 1s", "atom": "C4", "which_is": "C in Mo(CO)6, bonded to O and Mo, and to O of the surface", "atoms_like_it_with_itself": 1, "bond_lengths_ang": {"O": [1.27], "Mo": [2.22], "surface O": [1.32]}, "height_over_the_clean_face's_outermost_heavy_atom_ang": 1.2, "binding_energy_eV": {"r²SCAN": 291.98, "HSE06": 292.29, "PBEsol": 292.0}, "shifts": [{"from": "free Mo(CO)6's C bonded to O and Mo", "eV": {"r²SCAN": -1.42, "HSE06": -1.48, "PBEsol": -1.41}, "initial-state_part_in_r²SCAN_eV": -0.1, "final-state_part_in_r²SCAN_eV": -1.32}], "in_r²SCAN": {"bader_charge_without_and_with_the_hole_e": [1.24, 0.4], "species'_gain_of_bader_electrons_with_the_hole": 0.71, "correction_for_the_hole's_images_already_included_eV": 2.67}}, {"line": "O 1s", "atom": "O5", "which_is": "O in Mo(CO)6, bonded to C", "atoms_like_it_with_itself": 3, "bond_lengths_ang": {"C": [1.14]}, "height_over_the_clean_face's_outermost_heavy_atom_ang": 2.8, "binding_energy_eV": {"r²SCAN": 538.19, "HSE06": 538.25, "PBEsol": 538.14}, "shifts": [{"from": "the substrate's own line", "eV": {"r²SCAN": 3.04, "HSE06": 3.07, "PBEsol": 2.8}, "initial-state_part_in_r²SCAN_eV": 2.21, "final-state_part_in_r²SCAN_eV": 0.83}, {"from": "free Mo(CO)6's O bonded to C", "eV": {"r²SCAN": -1.6, "HSE06": -1.54, "PBEsol": -1.66}, "initial-state_part_in_r²SCAN_eV": -0.53, "final-state_part_in_r²SCAN_eV": -1.07}], "in_r²SCAN": {"bader_charge_without_and_with_the_hole_e": [-1.16, -0.69], "species'_gain_of_bader_electrons_with_the_hole": 0.14, "range_of_the_like_atoms'_initial-state_shifts_from_this_one_eV": [-0.33, 0.2], "correction_for_the_hole's_images_already_included_eV": 2.81}}, {"line": "C 1s", "atom": "C6", "which_is": "C in Mo(CO)6, bonded to O and Mo", "atoms_like_it_with_itself": 5, "bond_lengths_ang": {"O": [1.14], "Mo": [2.11]}, "height_over_the_clean_face's_outermost_heavy_atom_ang": 4.0, "binding_energy_eV": {"r²SCAN": 291.97, "HSE06": 292.43, "PBEsol": 291.92}, "shifts": [{"from": "free Mo(CO)6's C bonded to O and Mo", "eV": {"r²SCAN": -1.43, "HSE06": -1.34, "PBEsol": -1.48}, "initial-state_part_in_r²SCAN_eV": -0.48, "final-state_part_in_r²SCAN_eV": -0.95}], "in_r²SCAN": {"bader_charge_without_and_with_the_hole_e": [0.95, 0.44], "species'_gain_of_bader_electrons_with_the_hole": 0.15, "range_of_the_like_atoms'_initial-state_shifts_from_this_one_eV": [-0.33, 0.16], "correction_for_the_hole's_images_already_included_eV": 2.85}}, {"line": "Zr 3d5/2", "atom": "Zr7", "which_is": "surface Zr bonded to 6 O, and to O of the species", "atoms_like_it_with_itself": 3, "bond_lengths_ang": {"O": [2.08, 2.13, 2.13, 2.15, 2.15, 2.16], "species O": [2.46]}, "height_over_the_clean_face's_outermost_heavy_atom_ang": -1.4, "doubt": "Its energy was slow to settle, probably as electrons drifted into a level that the hole pulls down. So every functional's value may include some or all of that transfer, and a measured line may be split, or lie higher. ", "binding_energy_eV": {"r²SCAN": 186.74, "HSE06": 186.82, "PBEsol": 186.43}, "shifts": [{"from": "the substrate's own line", "eV": {"r²SCAN": 0.01, "HSE06": 0.05, "PBEsol": 0.01}, "initial-state_part_in_r²SCAN_eV": 0.03, "final-state_part_in_r²SCAN_eV": -0.02}], "in_r²SCAN": {"bader_charge_without_and_with_the_hole_e": [2.65, 2.67], "range_of_the_like_atoms'_initial-state_shifts_from_this_one_eV": [-0.02, 0.09], "correction_for_the_hole's_images_already_included_eV": 2.39}}, {"line": "O 1s", "atom": "O8", "which_is": "surface O bonded to 2 Zr, and to C of the species", "atoms_like_it_with_itself": 1, "bond_lengths_ang": {"Zr": [2.14, 2.32], "species C": [1.32]}, "height_over_the_clean_face's_outermost_heavy_atom_ang": 0.1, "binding_energy_eV": {"r²SCAN": 536.44, "HSE06": 536.44, "PBEsol": 536.56}, "shifts": [{"from": "the substrate's own line", "eV": {"r²SCAN": 1.29, "HSE06": 1.26, "PBEsol": 1.22}, "initial-state_part_in_r²SCAN_eV": 0.7, "final-state_part_in_r²SCAN_eV": 0.59}], "in_r²SCAN": {"bader_charge_without_and_with_the_hole_e": [-1.31, -0.79], "correction_for_the_hole's_images_already_included_eV": 2.55}}], "agreement_of_the_functionals": {"shifts_whose_sign_they_agree_on": 10, "shifts_whose_sign_they_disagree_on": 0, "other_shifts_within_0.1_eV_of_zero_in_one_or_more": 1, "their_mean_span": "0.11 eV, or 6% of the shifts' mean size"}, "clean_face's_top_atoms'_binding_energies_in_r²SCAN_eV": ["O bonded to 2 Zr, 0.0 Å deep: 534.21", "Zr bonded to 6 O, 1.4 Å deep: 186.75", "O bonded to 3 Zr, 0.4 Å deep: 534.88", "Zr bonded to 7 O, 1.4 Å deep: 186.50", "O bonded to 4 Zr, 2.1 Å deep: 535.05", "O bonded to 3 Zr, 0.9 Å deep: 534.73", "O bonded to 3 Zr, 2.5 Å deep: 534.99"], "structure": {"about": "In Å, with z along the outward normal. The atoms with lines are numbered, and the rest of the species and the slab's nearest atoms follow.", "cell_ang": [[11.97, 0.0, 0.0], [-4.981, 11.115, 0.0], [0.0, 0.0, 25.0]], "atoms": ["Mo1 0.00 0.00 0.00", "O2 -2.72 -0.01 -1.54", "O3 2.77 -0.31 -1.46", "C4 -1.51 -0.40 -1.58", "O5 -0.17 -3.19 0.03", "C6 -1.67 0.41 1.22", "Zr7 0.25 2.13 -4.19", "O8 -1.22 -0.99 -2.73", "O -2.53 0.66 1.91", "C 0.04 1.72 -0.96", "O 0.09 2.57 -1.77", "C 1.14 0.46 1.64", "O 1.76 0.73 2.56", "C -0.11 -2.05 0.16", "C 1.71 -0.26 -0.95", "O -1.72 1.54 -3.85", "O 1.45 3.71 -4.95", "O 2.20 1.72 -3.46", "Zr -0.24 -1.90 -4.39", "O 0.67 0.10 -4.73", "O -0.93 3.94 -4.07", "O -0.13 2.04 -6.32", "Zr -3.10 -0.03 -3.71", "Zr 2.74 -0.34 -3.90", "O -2.04 -0.95 -5.23", "O -1.52 -3.45 -3.90", "O 1.53 -1.98 -3.33", "O -4.15 1.84 -3.31", "O -4.18 -1.99 -3.37", "O 4.00 -2.12 -3.70", "O 4.76 0.23 -4.02", "Zr 1.04 0.21 -6.84", "Zr -2.93 3.37 -4.01", "Zr 1.18 3.67 -7.10", "Zr 0.33 5.60 -4.27", "Zr 3.34 3.62 -3.73", "O 2.32 1.79 -7.02"]}, "run_times": ["the ground state of a slab in VASP, in PBEsol and then r²SCAN and then HSE06, with its answer to a field (121 atoms): 2,949 s on 16 vCPUs (AMD EPYC).", "a core hole of a slab in VASP, in PBEsol and then r²SCAN and then HSE06, 8 runs (121 atoms): 2,092 to 4,209 s each on 16 vCPUs (AMD EPYC, Intel Xeon)."]}